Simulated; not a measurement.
{"material": "amorphous Y₂O₃", "defect": "interstitial C", "method": "These results are calculated by density functional theory, in the hybrid HSE06 unless a key names another functional. The film is modelled by 6 periodic cells, with no surface, which were chosen from 12 for a low energy and a wide gap. First the learned potential PET-MAD-S 1.6 quenched them from the melt at about 600 K/ps, with springs to keep hot anions from pairing. r²SCAN then aged each by keeping whichever of over 100 local disturbances lowered it, and r²SCAN+rVV10 relaxed it to zero stress. Plain r²SCAN then relaxed its atoms once more. Each site is a random hollow of a cell. The film only relaxes about the defect, and isn't melted or annealed with it, so an impurity that was there during growth may be bonded otherwise. The search can move the defect by a bond or more, and to another place at each charge. Our plane-wave PAW DFT code relaxed each charge at fixed volume and spin, first in r²SCAN (500 eV) from distorted starts and from the neighbouring charges' structures, and then in HSE06 (450 eV) from the best of those, at the k-point (¼, ¼, ¼), with Γ too for the band edges. Spin–orbit coupling and zero-point motion are left out. Charged cells have Kumagai and Oba's correction, and vertical levels that of Gake et al., both in our own code, with the film's dielectric constants from perturbation theory in r²SCAN, at Γ in one to three of its cells.", "known_error": "In our tests, mostly on vacancies, H and main-group guests in oxides and nitrides, a site's thermodynamic level in HSE06 moved by 0.05 eV in VASP at the same structures (root mean square), by 0.2 in a cell four times as large, and by 0.2 with 60% more starts, which moved a mean of six sites by 0.1. Most hardly moved, and a few by 1 eV or more. Those starts moved HSE06's vertical levels by 0.4 eV, and formation energies in both HSE06 and r²SCAN by 0.2, apart from two sites in Si₃N₄. Where we compared them, HSE06's gaps of such cells lay from about 1.5 eV under measured ones (SiO₂ and AlN) to about 1 over (Nb₂O₅), so whether a level near an edge is in a real film's gap isn't settled.", "check_against_measurements": "In HSE06, eleven vertical levels in amorphous oxides were 0.9 eV from measured absorption, photoemission and detrapping energies (root mean square), which misses our bar of 0.6, though an absorption also has the attraction that these leave out. The error in a change was 1.2 eV, against 2.1 for predicting none. HSE06's thermodynamic levels in two silicate glasses failed against redox potentials in melts: under 80% of pairs were in order, and changes were worse than predicting none. A melt compensates each charge and these cells don't, and the errors follow the defect's charge, by about 1 eV for each unit.", "definitions": "A level is the Fermi level at which two relaxed charges are equal in energy, whatever barrier lies between them. A vertical level keeps the atoms of its first charge, and has no attraction between electron and hole. Each method's edges are its own highest filled and lowest empty levels of the same cell with nothing added. They can be tail states, and they and the film's own traps can lie on the miscoordinated atoms that a fast quench leaves. U is the level at which a charge gains an electron less that at which it loses one. It is given only at sites where every carrier is on or beside the defect, and the spin on the C changes in both steps with no bond between anions made or broken, so its mean needn't be the difference of the mean levels. A carrier counts as spread if under about half of it lies in a sphere of 15 atoms' volume. So small a cell can't hold a shallow, hydrogen-like state. A state with no unpaired electron is spin-restricted. Each method has its own state of each charge, which is the lowest that it found, except that one with a spread carrier has to be 0.7 eV lower to count, and one with a carrier trapped elsewhere 0.5 eV. Charges that weren't tried can be lower, as the film itself can trap further carriers. A bond is any contact within 0.45 Å of the covalent radii's sum that no third atom bridges at over 80°. Formation energies have the Fermi level at the method's own valence edge, and exchange atoms with graphite. They leave out what the glass itself gained, where undoing the defect shows a gain. If the C held all the change, its formal valence would be the charge. An atom's spin or share is that in its Voronoi cell.", "charges_tried": ["+4", "+3", "+2", "+1", "0", "−1", "−2", "−3", "−4"], "site": "1 of 6", "caution": "Some of these results are doubtful; see the notes after them.", "place_angstrom": [5.99, 9.63, 7.51], "the_host_cells_atoms_by_number_of_bonds_in_r2scan": {"O": {"3": 5, "4": 50, "5": 8}, "Y": {"5": 7, "6": 25, "7": 10}}, "structure_before_relaxing_made_from_the_r2scan_host": {"lattice_angstrom": [[11.447, -0.63, -0.244], [-0.638, 11.466, -0.022], [-0.244, -0.023, 11.673]], "positions_angstrom": {"O1": [-1.3, 8.05, 9.41], "O2": [4.0, 6.81, 1.07], "O3": [8.8, 2.86, 5.85], "O4": [5.78, 7.63, 10.73], "O5": [1.81, 8.59, 10.9], "O6": [0.43, 0.44, 5.36], "O7": [6.65, 5.48, 5.06], "O8": [5.07, 10.52, 9.45], "O9": [8.83, 3.55, 8.6], "O10": [-0.7, 9.16, 1.56], "O11": [3.19, 5.46, 10.07], "O12": [2.24, 10.98, 5.9], "O13": [8.28, -0.29, 6.14], "O14": [6.26, 0.09, 3.66], "O15": [3.52, 0.38, 0.17], "O16": [0.03, 3.44, 5.48], "O17": [-0.06, -0.43, 8.0], "O18": [3.64, 8.21, 5.31], "O19": [1.57, 3.21, 3.0], "O20": [1.84, 8.87, 2.62], "O21": [0.8, 0.23, 2.47], "O22": [4.72, 2.77, 2.0], "O23": [3.01, 5.08, 6.77], "O24": [7.94, 8.95, 0.89], "O25": [8.37, 0.71, 9.54], "O26": [5.53, 4.9, 7.53], "O27": [2.99, 2.26, 8.83], "O28": [9.39, 0.52, 3.33], "O29": [6.64, 1.1, 11.92], "O30": [5.51, 8.12, 3.34], "O31": [0.7, 2.22, -0.08], "O32": [1.08, 6.11, 1.84], "O33": [-0.35, 8.97, 4.67], "O34": [5.81, 2.56, 5.43], "O35": [0.27, 5.18, 10.81], "O36": [4.89, 10.85, 6.35], "O37": [9.27, 5.97, 3.02], "O38": [9.59, -0.06, 0.45], "O39": [6.35, 5.49, 1.85], "O40": [11.61, 1.63, 8.48], "O41": [9.11, 3.28, -0.02], "O42": [0.09, 5.55, 8.01], "O43": [2.23, 10.83, 8.69], "O44": [5.15, 9.82, 0.6], "O45": [5.81, 1.82, 8.56], "O46": [5.98, 4.23, 10.79], "O47": [6.59, 8.0, 6.32], "O48": [10.36, 3.0, 2.43], "O49": [-0.21, 10.53, -0.76], "O50": [1.36, 8.22, 7.58], "O51": [3.91, 5.42, 4.12], "O52": [2.92, 2.34, 5.83], "O53": [8.22, 9.22, 4.02], "O54": [7.69, 6.01, 8.68], "O55": [8.14, 9.51, 9.65], "O56": [3.49, 0.3, 3.05], "O57": [7.76, 3.11, 3.06], "O58": [9.33, 6.18, -0.13], "O59": [0.42, 6.11, 4.71], "O60": [4.09, 7.62, 8.34], "O61": [9.28, 5.51, 5.91], "O62": [2.62, 3.92, 0.46], "O63": [9.37, 8.07, 6.42], "Y64": [1.16, 10.48, 4.11], "Y65": [1.22, 10.2, 0.86], "Y66": [7.77, 1.39, 4.68], "Y67": [0.34, 4.14, 1.16], "Y68": [1.62, 0.89, 7.28], "Y69": [4.86, 6.48, 6.02], "Y70": [3.28, 9.46, 7.07], "Y71": [6.36, 11.52, 7.91], "Y72": [11.13, 6.74, 6.16], "Y73": [5.57, 5.92, 9.46], "Y74": [9.8, 5.29, 9.64], "Y75": [4.41, 0.82, 4.96], "Y76": [7.59, 4.46, 6.9], "Y77": [2.62, 1.95, 1.62], "Y78": [8.35, 4.93, 1.28], "Y79": [1.99, 4.41, 4.89], "Y80": [5.32, 0.27, 1.66], "Y81": [4.69, 4.58, 0.61], "Y82": [-2.12, 10.66, 2.46], "Y83": [8.75, 1.7, 1.48], "Y84": [0.02, 1.93, 3.84], "Y85": [0.39, 9.52, 9.13], "Y86": [10.55, 3.02, 7.24], "Y87": [8.13, 7.09, 4.72], "Y88": [9.85, 4.14, 4.25], "Y89": [2.1, 6.53, 0.02], "Y90": [10.53, 0.22, 10.05], "Y91": [3.43, 7.42, 3.22], "Y92": [7.4, 2.61, 10.11], "Y93": [9.57, 10.1, 5.76], "Y94": [6.12, 7.79, 1.3], "Y95": [7.08, 10.56, -0.57], "Y96": [2.21, 6.3, 8.28], "Y97": [4.32, 3.16, 7.29], "Y98": [4.16, 0.7, 9.82], "Y99": [1.54, 3.42, 10.1], "Y100": [4.05, 8.82, 10.4], "Y101": [8.08, 8.0, 8.1], "Y102": [6.09, 9.63, 4.83], "Y103": [5.78, 4.07, 3.63], "Y104": [9.33, 8.27, 11.15], "Y105": [-0.12, 7.55, 2.96], "C106": [5.99, 9.63, 7.51]}}, "gap_in_hse06_ev": 5.4, "gap_in_r2scan_ev": 4.39, "levels": [{"charges": "+4/+3", "above_valence_edge_in_hse06_ev": 2.93, "below_conduction_edge_in_hse06_ev": 2.47, "above_valence_edge_in_r2scan_ev": 2.06}, {"charges": "+3/+2", "above_valence_edge_in_hse06_ev": 2.06, "below_conduction_edge_in_hse06_ev": 3.35, "above_valence_edge_in_r2scan_ev": 1.23}, {"charges": "+2/+1", "above_valence_edge_in_hse06_ev": 3.58, "below_conduction_edge_in_hse06_ev": 1.83, "above_valence_edge_in_r2scan_ev": 2.68}, {"charges": "+1/0", "above_valence_edge_in_hse06_ev": 3.74, "below_conduction_edge_in_hse06_ev": 1.67, "above_valence_edge_in_r2scan_ev": 2.82}, {"charges": "0/−1", "above_valence_edge_in_hse06_ev": 3.7, "below_conduction_edge_in_hse06_ev": 1.7, "above_valence_edge_in_r2scan_ev": 2.89}, {"charges": "−1/−2", "above_valence_edge_in_hse06_ev": 4.14, "below_conduction_edge_in_hse06_ev": 1.27, "above_valence_edge_in_r2scan_ev": 3.39}, {"charges": "−2/−3", "above_valence_edge_in_hse06_ev": 3.89, "below_conduction_edge_in_hse06_ev": 1.51, "above_valence_edge_in_r2scan_ev": 3.12, "notes_on_hse06": ["Here neither charge is the lowest anywhere in the gap."]}, {"charges": "−3/−4", "above_valence_edge_in_hse06_ev": 3.93, "below_conduction_edge_in_hse06_ev": 1.48, "above_valence_edge_in_r2scan_ev": 3.24}, {"charges": "+4/+2", "above_valence_edge_in_hse06_ev": 2.5, "below_conduction_edge_in_hse06_ev": 2.91, "above_valence_edge_in_r2scan_ev": 1.65}, {"charges": "+1/−1", "above_valence_edge_in_hse06_ev": 3.72, "below_conduction_edge_in_hse06_ev": 1.69, "above_valence_edge_in_r2scan_ev": 2.86}, {"charges": "−1/−3", "above_valence_edge_in_hse06_ev": 4.01, "below_conduction_edge_in_hse06_ev": 1.39, "above_valence_edge_in_r2scan_ev": 3.25}, {"charges": "−1/−4", "above_valence_edge_in_hse06_ev": 3.98, "below_conduction_edge_in_hse06_ev": 1.42, "above_valence_edge_in_r2scan_ev": 3.25}], "vertical_levels": [{"from_charge": "+3", "to_charge": "+4", "above_valence_edge_in_hse06_ev": 0.59, "below_conduction_edge_in_hse06_ev": 4.81}, {"from_charge": "+3", "to_charge": "+2", "above_valence_edge_in_hse06_ev": 4.34, "below_conduction_edge_in_hse06_ev": 1.06}, {"from_charge": "+2", "to_charge": "+3", "above_valence_edge_in_hse06_ev": -0.46, "below_conduction_edge_in_hse06_ev": 5.87, "notes_on_hse06": ["Here it lies within the valence band."]}, {"from_charge": "+2", "to_charge": "+1", "above_valence_edge_in_hse06_ev": 4.91, "below_conduction_edge_in_hse06_ev": 0.49}, {"from_charge": "+1", "to_charge": "+2", "above_valence_edge_in_hse06_ev": 2.0, "below_conduction_edge_in_hse06_ev": 3.4}, {"from_charge": "+1", "to_charge": "0", "above_valence_edge_in_hse06_ev": 5.13, "below_conduction_edge_in_hse06_ev": 0.27}, {"from_charge": "0", "to_charge": "+1", "above_valence_edge_in_hse06_ev": 1.55, "below_conduction_edge_in_hse06_ev": 3.85}, {"from_charge": "0", "to_charge": "−1", "above_valence_edge_in_hse06_ev": 4.9, "below_conduction_edge_in_hse06_ev": 0.5}, {"from_charge": "−1", "to_charge": "0", "above_valence_edge_in_hse06_ev": 2.48, "below_conduction_edge_in_hse06_ev": 2.92}, {"from_charge": "−1", "to_charge": "−2", "above_valence_edge_in_hse06_ev": 5.28, "below_conduction_edge_in_hse06_ev": 0.13}, {"from_charge": "−2", "to_charge": "−1", "above_valence_edge_in_hse06_ev": 3.11, "below_conduction_edge_in_hse06_ev": 2.3}, {"from_charge": "−3", "to_charge": "−2", "above_valence_edge_in_hse06_ev": 2.39, "below_conduction_edge_in_hse06_ev": 3.02}, {"from_charge": "−3", "to_charge": "−4", "above_valence_edge_in_hse06_ev": 4.82, "below_conduction_edge_in_hse06_ev": 0.58}, {"from_charge": "−4", "to_charge": "−3", "above_valence_edge_in_hse06_ev": 3.0, "below_conduction_edge_in_hse06_ev": 2.4}], "u_by_charge_in_hse06_ev": {"+3": -0.87, "+2": 1.52, "+1": 0.16, "0": -0.03, "−1": 0.44, "−2": -0.25, "−3": 0.03}, "states_in_hse06": [{"charge": "+4", "unpaired_electrons": 0, "lowest_of_the_charges_tried_at_fermi_levels": "below 2.50 eV", "correction_included_in_hse06_ev": 1.76, "bonds_of_the_added_C": "O at 1.27, O at 1.28, O at 1.29 Å", "unpaired_electrons_tried_in_either_method": [0], "starts": {"HSE06": 1, "r²SCAN": 9}, "largest_force_ev_per_angstrom": 0.016, "relaxed_positions_of_atoms_that_moved_over_0.15_angstrom": {"O2": [4.13, 6.67, 1.1], "O4": [5.95, 7.73, 10.64], "O5": [1.89, 8.71, 11.02], "O7": [6.56, 5.64, 5.15], "O10": [-0.6, 9.23, 1.67], "O11": [3.42, 6.45, 9.85], "O12": [2.49, 11.15, 5.62], "O13": [8.15, -0.28, 6.06], "O14": [6.11, 0.13, 3.69], "O15": [3.57, 0.49, 0.02], "O17": [0.05, -0.63, 7.84], "O18": [3.62, 8.07, 5.29], "O22": [4.62, 2.71, 2.33], "O33": [-0.22, 9.0, 4.8], "O35": [0.61, 5.21, 10.46], "O36": [5.1, 9.94, 6.78], "O39": [6.5, 5.48, 1.85], "O40": [11.56, 1.47, 8.47], "O42": [-0.24, 5.49, 7.89], "O43": [2.25, 10.77, 8.5], "O46": [5.81, 4.15, 10.77], "O47": [6.4, 8.17, 6.66], "O48": [10.33, 3.17, 2.33], "O50": [1.34, 8.03, 7.67], "O52": [2.85, 2.45, 5.75], "O55": [8.38, 9.57, 9.75], "O56": [3.36, 0.2, 2.72], "O58": [9.6, 6.1, -0.09], "O60": [4.6, 8.11, 7.95], "O61": [9.16, 5.59, 5.78], "O62": [2.75, 3.91, 0.29], "O63": [9.13, 8.08, 6.34], "Y69": [4.63, 6.26, 6.02], "Y70": [2.81, 9.4, 6.77], "Y75": [4.2, 1.28, 4.44], "Y77": [2.5, 1.91, 1.51], "Y78": [8.53, 4.92, 1.33], "Y80": [5.3, 0.21, 1.52], "Y81": [4.77, 4.44, 0.79], "Y86": [10.42, 2.86, 7.25], "Y87": [8.1, 7.08, 4.52], "Y89": [2.26, 6.6, -0.02], "Y90": [10.46, 0.14, 10.16], "Y96": [1.8, 6.06, 8.39], "Y98": [4.17, 0.63, 9.68], "Y99": [1.49, 3.15, 10.1], "Y101": [8.34, 8.01, 8.29], "Y102": [6.2, 9.77, 4.57], "Y103": [5.88, 4.17, 3.68], "Y104": [9.47, 8.21, 11.28], "C106": [5.38, 8.74, 7.16]}}, {"charge": "+3", "unpaired_electrons": 1, "carriers": "on or beside the defect", "correction_included_in_hse06_ev": 0.98, "bonds_of_the_added_C": "O at 1.35, O at 1.35, O at 1.37 Å", "atoms_with_most_spin": [{"atom": "C106", "spin": 0.53}, {"atom": "O47", "spin": 0.12, "from_the_added_atom_angstrom": 1.3, "bonds": "C at 1.35, Y at 2.47, Y at 2.51, Y at 2.57, Y at 2.69 Å"}, {"atom": "O60", "spin": 0.1, "from_the_added_atom_angstrom": 1.4, "bonds": "C at 1.35, Y at 2.46, Y at 2.56, Y at 2.62, Y at 2.80 Å"}], "unpaired_electrons_tried_in_either_method": [1], "starts": {"HSE06": 1, "r²SCAN": 14}, "largest_force_ev_per_angstrom": 0.004, "relaxed_positions_of_atoms_that_moved_over_0.15_angstrom": {"O2": [4.11, 6.67, 1.09], "O4": [5.95, 7.7, 10.69], "O5": [1.89, 8.72, 11.01], "O11": [3.4, 6.44, 9.87], "O12": [2.53, 11.13, 5.66], "O14": [6.12, 0.13, 3.71], "O15": [3.56, 0.49, 0.05], "O17": [0.04, -0.59, 7.84], "O18": [3.44, 8.01, 5.28], "O22": [4.63, 2.72, 2.29], "O35": [0.6, 5.23, 10.49], "O36": [5.17, 9.93, 6.74], "O40": [11.54, 1.48, 8.48], "O42": [-0.21, 5.49, 7.9], "O43": [2.23, 10.8, 8.51], "O45": [5.78, 1.72, 8.45], "O46": [5.76, 4.13, 10.71], "O47": [6.4, 8.05, 6.44], "O48": [10.33, 3.19, 2.32], "O50": [1.36, 8.06, 7.68], "O55": [8.35, 9.58, 9.76], "O56": [3.37, 0.22, 2.76], "O58": [9.64, 6.09, -0.08], "O60": [4.71, 8.06, 7.97], "O61": [9.19, 5.6, 5.81], "O62": [2.74, 3.91, 0.29], "O63": [9.18, 8.11, 6.36], "Y67": [0.45, 4.25, 1.19], "Y69": [4.67, 6.33, 6.0], "Y70": [2.96, 9.38, 6.84], "Y75": [4.22, 1.25, 4.48], "Y78": [8.53, 4.92, 1.34], "Y81": [4.77, 4.45, 0.76], "Y86": [10.43, 2.87, 7.25], "Y89": [2.25, 6.62, -0.02], "Y90": [10.44, 0.14, 10.16], "Y96": [1.82, 6.08, 8.38], "Y99": [1.47, 3.17, 10.11], "Y101": [8.23, 8.05, 8.25], "Y102": [6.18, 9.74, 4.61], "Y104": [9.44, 8.22, 11.25], "C106": [5.65, 8.77, 7.3]}}, {"charge": "+2", "unpaired_electrons": 0, "carriers": "on or beside the defect", "lowest_of_the_charges_tried_at_fermi_levels": "above 2.50 eV and below 3.58 eV", "correction_included_in_hse06_ev": 0.49, "bonds_of_the_added_C": "O at 1.29, O at 1.30, Y at 2.60, Y at 2.87 Å", "other_minima": [{"uncorrected_energy_over_this_in_hse06_ev": 0.24, "unpaired_electrons": 0}], "unpaired_electrons_tried_in_either_method": [0, 2], "starts": {"HSE06": 2, "r²SCAN": 30}, "largest_force_ev_per_angstrom": 0.041, "relaxed_positions_of_atoms_that_moved_over_0.15_angstrom": {"O1": [-1.15, 8.0, 9.48], "O4": [5.96, 7.68, 10.76], "O5": [1.88, 8.7, 11.04], "O10": [-0.62, 9.24, 1.67], "O11": [3.44, 6.41, 9.88], "O17": [-0.04, -0.66, 7.91], "O18": [3.44, 8.01, 5.34], "O35": [0.58, 5.21, 10.47], "O36": [4.83, 10.77, 6.24], "O40": [11.53, 1.47, 8.5], "O42": [-0.2, 5.49, 7.88], "O46": [5.86, 4.17, 10.68], "O47": [6.29, 8.05, 6.34], "O48": [10.33, 3.14, 2.34], "O50": [1.42, 8.06, 7.7], "O54": [7.81, 6.1, 8.65], "O55": [8.43, 9.57, 9.87], "O58": [9.57, 6.08, -0.09], "O60": [4.86, 8.04, 7.97], "O61": [9.23, 5.61, 5.78], "O62": [2.73, 3.98, 0.31], "O63": [9.18, 8.07, 6.35], "Y69": [4.67, 6.29, 5.97], "Y70": [3.13, 9.45, 6.9], "Y71": [6.28, 11.35, 7.89], "Y73": [5.73, 5.94, 9.49], "Y86": [10.44, 2.86, 7.25], "Y90": [10.42, 0.09, 10.14], "Y96": [1.84, 6.07, 8.39], "Y99": [1.46, 3.15, 10.15], "Y101": [8.43, 8.11, 8.3], "Y102": [6.15, 9.79, 4.66], "Y104": [9.47, 8.2, 11.31], "C106": [5.98, 8.52, 7.51]}}, {"charge": "+1", "unpaired_electrons": 1, "carriers": "on or beside the defect", "lowest_of_the_charges_tried_at_fermi_levels": "above 3.58 eV and below 3.72 eV", "correction_included_in_hse06_ev": 0.15, "bonds_of_the_added_C": "O at 1.40, O at 1.40, Y at 2.54, Y at 2.68 Å", "atoms_with_most_spin": [{"atom": "C106", "spin": 0.57}, {"atom": "O60", "spin": 0.11, "from_the_added_atom_angstrom": 1.4, "bonds": "C at 1.40, Y at 2.47, Y at 2.56, Y at 2.59, Y at 2.62 Å"}, {"atom": "O47", "spin": 0.11, "from_the_added_atom_angstrom": 1.4, "bonds": "C at 1.40, Y at 2.38, Y at 2.43, Y at 2.56, Y at 2.61 Å"}], "other_minima": [{"uncorrected_energy_over_this_in_hse06_ev": 0.66, "unpaired_electrons": 1}], "unpaired_electrons_tried_in_either_method": [1], "starts": {"HSE06": 2, "r²SCAN": 32}, "largest_force_ev_per_angstrom": 0.027, "relaxed_positions_of_atoms_that_moved_over_0.15_angstrom": {"O4": [5.98, 7.65, 10.76], "O5": [1.88, 8.68, 11.02], "O8": [4.99, 10.48, 9.58], "O11": [3.44, 6.33, 9.94], "O17": [0.0, -0.6, 7.91], "O30": [5.66, 8.06, 3.39], "O35": [0.57, 5.21, 10.49], "O36": [4.82, 11.01, 6.24], "O40": [11.53, 1.49, 8.49], "O42": [-0.14, 5.49, 7.87], "O46": [5.86, 4.15, 10.65], "O47": [6.47, 7.95, 6.45], "O48": [10.33, 3.12, 2.34], "O50": [1.48, 8.08, 7.66], "O55": [8.41, 9.54, 9.81], "O58": [9.53, 6.08, -0.13], "O60": [4.83, 7.93, 8.04], "O62": [2.72, 3.96, 0.31], "Y69": [4.76, 6.36, 6.02], "Y71": [6.28, 11.27, 7.9], "Y73": [5.73, 5.95, 9.45], "Y78": [8.51, 4.88, 1.31], "Y86": [10.47, 2.88, 7.23], "Y90": [10.43, 0.09, 10.11], "Y96": [1.89, 6.11, 8.39], "Y99": [1.46, 3.16, 10.13], "Y100": [4.12, 8.66, 10.45], "Y101": [8.3, 8.07, 8.23], "Y104": [9.47, 8.2, 11.25], "C106": [5.92, 8.64, 7.54]}}, {"charge": "0", "unpaired_electrons": 2, "carriers": "on or beside the defect", "bonds_of_the_added_C": "O at 1.31, Y at 2.46, Y at 2.49, Y at 2.58 Å", "atoms_with_most_spin": [{"atom": "C106", "spin": 1.27}, {"atom": "O47", "spin": 0.3, "from_the_added_atom_angstrom": 1.3, "bonds": "C at 1.31, Y at 2.38, Y at 2.46, Y at 2.53 Å"}], "other_minima": [{"uncorrected_energy_over_this_in_hse06_ev": 0.18, "unpaired_electrons": 0}], "unpaired_electrons_tried_in_either_method": [0, 2], "starts": {"HSE06": 3, "r²SCAN": 37}, "largest_force_ev_per_angstrom": 0.014, "relaxed_positions_of_atoms_that_moved_over_0.15_angstrom": {"O1": [-1.14, 7.91, 9.55], "O3": [8.77, 3.06, 5.77], "O10": [-0.63, 9.23, 1.68], "O13": [8.51, 0.24, 6.29], "O17": [0.01, -0.67, 7.96], "O18": [3.81, 8.25, 5.28], "O31": [0.57, 2.29, -0.05], "O32": [1.29, 6.16, 1.97], "O35": [0.22, 5.24, 11.03], "O36": [4.84, 10.99, 6.22], "O40": [11.52, 1.38, 8.51], "O41": [8.97, 3.33, -0.09], "O42": [0.32, 4.91, 8.38], "O46": [5.8, 4.13, 10.59], "O48": [10.31, 3.16, 2.42], "O53": [8.11, 9.32, 4.14], "O55": [8.39, 9.5, 9.86], "O61": [9.38, 5.65, 5.97], "Y67": [0.46, 4.18, 1.27], "Y71": [6.36, 11.37, 7.85], "Y72": [11.15, 6.99, 6.06], "Y74": [9.77, 5.13, 9.83], "Y76": [7.67, 4.6, 6.92], "Y78": [8.44, 4.87, 1.42], "Y86": [10.44, 2.75, 7.28], "Y88": [9.98, 4.24, 4.36], "Y90": [10.49, 0.14, 10.17], "Y93": [9.43, 10.23, 5.88], "Y99": [1.35, 3.44, 10.01], "Y101": [8.42, 8.0, 8.33], "Y102": [5.9, 9.66, 4.65], "Y104": [9.44, 8.22, 11.32], "C106": [6.57, 9.02, 7.06]}}, {"charge": "−1", "unpaired_electrons": 1, "carriers": "on or beside the defect", "lowest_of_the_charges_tried_at_fermi_levels": "above 3.72 eV and below 3.98 eV", "correction_included_in_hse06_ev": 0.02, "bonds_of_the_added_C": "O at 1.39, Y at 2.34, Y at 2.39, Y at 2.39, Y at 2.77 Å", "atoms_with_most_spin": [{"atom": "C106", "spin": 0.66}, {"atom": "O47", "spin": 0.13, "from_the_added_atom_angstrom": 1.4, "bonds": "C at 1.39, Y at 2.39, Y at 2.44, Y at 2.47, Y at 2.53 Å"}], "unpaired_electrons_tried_in_either_method": [1, 3], "starts": {"HSE06": 3, "r²SCAN": 27}, "largest_force_ev_per_angstrom": 0.017, "relaxed_positions_of_atoms_that_moved_over_0.15_angstrom": {"O1": [-1.15, 7.92, 9.52], "O3": [8.71, 3.17, 5.7], "O11": [3.18, 5.62, 10.07], "O13": [8.73, 0.6, 6.47], "O17": [0.0, -0.63, 7.99], "O18": [3.83, 8.32, 5.29], "O31": [0.54, 2.29, -0.04], "O32": [1.28, 6.14, 1.96], "O34": [5.72, 2.62, 5.32], "O35": [0.23, 5.24, 11.02], "O36": [4.8, 11.05, 6.25], "O40": [11.5, 1.36, 8.54], "O41": [8.95, 3.31, -0.08], "O42": [0.27, 4.88, 8.37], "O46": [5.77, 4.11, 10.59], "O48": [10.27, 3.2, 2.41], "O53": [8.14, 9.37, 4.12], "O55": [8.4, 9.48, 9.89], "O57": [7.63, 3.09, 2.97], "O58": [9.44, 6.11, -0.01], "O61": [9.38, 5.71, 5.97], "Y66": [7.71, 1.55, 4.68], "Y71": [6.42, 11.37, 7.81], "Y72": [11.16, 7.01, 6.07], "Y74": [9.8, 5.14, 9.76], "Y76": [7.67, 4.67, 6.91], "Y78": [8.46, 4.87, 1.42], "Y86": [10.28, 2.58, 7.24], "Y88": [10.01, 4.29, 4.38], "Y90": [10.47, 0.11, 10.18], "Y93": [9.33, 10.29, 5.95], "Y99": [1.29, 3.43, 9.98], "Y101": [8.33, 8.03, 8.28], "Y102": [5.86, 9.64, 4.71], "Y104": [9.44, 8.19, 11.31], "C106": [6.9, 9.29, 6.83]}}, {"charge": "−2", "unpaired_electrons": 0, "carriers": "on or beside the defect", "correction_included_in_hse06_ev": 0.23, "bonds_of_the_added_C": "O at 1.47, Y at 2.20, Y at 2.34, Y at 2.35, Y at 2.91 Å", "other_minima": [{"uncorrected_energy_over_this_in_hse06_ev": 0.09, "unpaired_electrons": 0}], "unpaired_electrons_tried_in_either_method": [0, 2], "starts": {"HSE06": 2, "r²SCAN": 22}, "largest_force_ev_per_angstrom": 0.035, "relaxed_positions_of_atoms_that_moved_over_0.15_angstrom": {"O1": [-1.17, 8.06, 9.53], "O3": [8.6, 3.15, 5.66], "O6": [0.28, 0.43, 5.45], "O13": [8.75, 0.6, 6.43], "O16": [-0.1, 3.38, 5.59], "O17": [-0.07, -0.42, 8.17], "O18": [3.85, 8.37, 5.3], "O21": [0.67, 0.22, 2.59], "O34": [5.64, 2.66, 5.27], "O36": [4.86, 11.25, 6.18], "O39": [6.39, 5.46, 1.71], "O42": [0.1, 5.79, 8.1], "O46": [5.86, 4.15, 10.63], "O48": [10.26, 3.11, 2.43], "O49": [-0.09, 10.5, -0.64], "O50": [1.47, 8.33, 7.57], "O53": [8.17, 9.36, 4.13], "O55": [8.4, 9.52, 9.9], "O56": [3.38, 0.24, 2.92], "O57": [7.59, 3.07, 2.96], "O58": [9.46, 6.08, -0.12], "O61": [9.3, 5.69, 5.87], "Y64": [1.02, 10.47, 4.19], "Y66": [7.61, 1.52, 4.65], "Y70": [3.42, 9.58, 7.08], "Y71": [6.41, 11.25, 7.77], "Y74": [9.92, 5.25, 9.52], "Y75": [4.28, 0.93, 4.82], "Y76": [7.65, 4.69, 6.88], "Y86": [10.0, 2.27, 7.14], "Y88": [9.95, 4.24, 4.34], "Y90": [10.51, 0.08, 10.09], "Y93": [9.3, 10.21, 5.96], "Y101": [8.24, 8.1, 8.27], "Y102": [5.87, 9.64, 4.76], "Y104": [9.45, 8.18, 11.29], "C106": [6.72, 9.25, 6.9]}}, {"charge": "−3", "unpaired_electrons": 1, "carriers": "on or beside the defect", "correction_included_in_hse06_ev": 0.45, "bonds_of_the_added_C": "Y at 2.44, Y at 2.48, Y at 2.52, Y at 2.54, Y at 2.54 Å", "atoms_with_most_spin": [{"atom": "C106", "spin": 0.77}], "other_minima": [{"uncorrected_energy_over_this_in_hse06_ev": 0.23, "unpaired_electrons": 1}], "unpaired_electrons_tried_in_either_method": [1], "starts": {"HSE06": 2, "r²SCAN": 34}, "largest_force_ev_per_angstrom": 0.024, "relaxed_positions_of_atoms_that_moved_over_0.15_angstrom": {"O1": [-0.52, 7.76, 10.2], "O2": [3.87, 7.26, 1.17], "O3": [8.88, 2.95, 5.69], "O4": [5.56, 7.09, 10.99], "O5": [1.86, 9.17, 11.06], "O7": [6.58, 5.39, 4.93], "O11": [3.69, 4.53, 9.41], "O15": [3.6, 0.52, 0.22], "O17": [-0.05, -0.18, 8.16], "O18": [3.83, 8.35, 5.23], "O20": [1.7, 8.84, 2.72], "O21": [0.66, 0.2, 2.58], "O22": [4.74, 2.31, 2.55], "O26": [5.71, 4.78, 7.39], "O27": [2.88, 1.99, 8.84], "O30": [5.76, 7.95, 3.43], "O31": [0.87, 2.19, -0.01], "O32": [0.92, 6.2, 1.81], "O33": [-0.42, 8.98, 4.83], "O34": [5.95, 2.46, 5.32], "O37": [9.16, 5.95, 2.77], "O39": [6.08, 5.5, 1.79], "O40": [11.63, 1.82, 8.57], "O46": [6.25, 4.29, 10.92], "O47": [6.76, 7.93, 6.12], "O54": [7.92, 6.03, 8.52], "O55": [8.03, 9.25, 9.69], "O56": [3.39, 0.07, 2.99], "O57": [7.76, 3.16, 2.9], "O58": [9.03, 6.18, -0.33], "O60": [2.8, 6.66, 10.43], "O61": [9.17, 5.77, 5.62], "O62": [2.87, 3.9, 0.52], "O63": [9.82, 8.22, 7.21], "Y65": [1.16, 10.42, 0.91], "Y67": [0.54, 4.16, 1.21], "Y73": [5.84, 5.77, 9.3], "Y74": [9.85, 5.15, 9.71], "Y76": [7.7, 4.52, 6.71], "Y77": [2.8, 2.01, 1.69], "Y78": [8.02, 4.89, 0.98], "Y81": [4.45, 5.33, 0.12], "Y87": [7.85, 7.02, 4.28], "Y88": [9.85, 4.2, 4.08], "Y89": [1.39, 7.15, -0.07], "Y90": [10.64, 0.33, 10.02], "Y93": [9.62, 9.98, 5.88], "Y96": [2.36, 6.3, 8.36], "Y97": [4.19, 3.28, 7.57], "Y98": [4.11, 0.52, 9.83], "Y99": [1.73, 3.38, 10.15], "Y100": [3.99, 8.57, 10.49], "Y101": [7.84, 8.03, 7.96], "Y103": [5.69, 4.04, 3.48], "C106": [4.43, 7.58, 8.21]}}, {"charge": "−4", "unpaired_electrons": 0, "carriers": "on or beside the defect", "lowest_of_the_charges_tried_at_fermi_levels": "above 3.98 eV", "correction_included_in_hse06_ev": 1.0, "bonds_of_the_added_C": "Y at 2.30, Y at 2.45, Y at 2.46, Y at 2.47, Y at 2.48 Å", "unpaired_electrons_tried_in_either_method": [0], "starts": {"HSE06": 1, "r²SCAN": 37}, "largest_force_ev_per_angstrom": 0.024, "relaxed_positions_of_atoms_that_moved_over_0.15_angstrom": {"O1": [-0.53, 7.76, 10.2], "O2": [3.9, 7.26, 1.2], "O3": [8.86, 2.96, 5.69], "O4": [5.58, 7.08, 11.01], "O5": [1.87, 9.15, 11.04], "O7": [6.58, 5.39, 4.93], "O11": [3.7, 4.51, 9.42], "O15": [3.59, 0.51, 0.22], "O17": [-0.04, -0.18, 8.15], "O18": [3.85, 8.38, 5.2], "O20": [1.7, 8.84, 2.71], "O21": [0.68, 0.2, 2.58], "O22": [4.74, 2.32, 2.51], "O26": [5.72, 4.75, 7.38], "O27": [2.86, 1.98, 8.84], "O30": [5.77, 7.97, 3.43], "O31": [0.87, 2.19, 0.0], "O32": [0.92, 6.19, 1.83], "O33": [-0.41, 8.97, 4.84], "O34": [5.93, 2.45, 5.3], "O37": [9.19, 5.93, 2.74], "O39": [6.1, 5.51, 1.82], "O40": [11.62, 1.83, 8.6], "O42": [-0.24, 5.57, 7.95], "O45": [5.71, 1.79, 8.67], "O46": [6.22, 4.29, 10.95], "O47": [6.84, 7.94, 6.05], "O54": [7.91, 6.05, 8.5], "O55": [8.04, 9.28, 9.69], "O56": [3.4, 0.07, 2.99], "O58": [9.02, 6.19, -0.35], "O60": [2.79, 6.6, 10.52], "O61": [9.17, 5.79, 5.57], "O62": [2.86, 3.9, 0.52], "O63": [9.8, 8.21, 7.23], "Y65": [1.18, 10.4, 0.91], "Y67": [0.54, 4.16, 1.21], "Y73": [5.79, 5.79, 9.27], "Y76": [7.71, 4.56, 6.71], "Y77": [2.78, 2.01, 1.68], "Y78": [8.01, 4.9, 0.96], "Y81": [4.47, 5.32, 0.15], "Y87": [7.84, 7.02, 4.24], "Y88": [9.85, 4.2, 4.09], "Y89": [1.36, 7.15, -0.07], "Y93": [9.62, 9.94, 5.87], "Y96": [2.51, 6.34, 8.39], "Y97": [4.19, 3.27, 7.57], "Y98": [4.1, 0.51, 9.83], "Y99": [1.73, 3.4, 10.15], "Y100": [4.01, 8.52, 10.45], "Y101": [7.77, 8.06, 7.96], "Y103": [5.69, 4.04, 3.5], "C106": [4.46, 7.56, 8.2]}}], "notes_on_the_results": {"caution": ["This cell began to crystallise in the search, at one charge or more, by the strength of its Bragg reflections. So its levels and bonds needn't be an amorphous film's, and its searched states are given no formation energy."]}}